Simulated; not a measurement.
{"formula": "Y2Cu4ZnGe3", "space_group": "P-4m2", "property": "relaxed structure and formation energy", "method": {"name": "r²SCAN", "program": "dft", "known_error": "On alloys and other crystals with few anions or none in our tests, it missed measured formation enthalpies by 0.05 eV per atom and volumes by 1.5% on average. Its competing phases and elements may have used any of our builds. Put on one zero, their energies agreed within 0.13 meV per atom in nine of ten, but about one magnetic run in fifty ended in another state."}, "notes": ["A learned potential took the relaxation's first steps, and DFT finished it. No distortion of lower symmetry was looked for, except any that an order of spins or orbitals brings, so the crystal may be unstable against one.", "The hull is built from a list of measured and predicted phases of these elements, in the same method. Most of those were relaxed by a learned potential and then loosely by DFT, which in a few left the potential's cell as it was.", "In our tests the cohesive energies of 22 transition metals missed by 0.4 eV per atom on average, and a compound carries its elements' errors in proportion.", "The states at the Fermi level are averaged over about 0.1 eV.", "A label such as Cu1 counts that element's sites, in the structure's order.", "The formation energy is relative to hcp Y (ferromagnetic in r²SCAN, unlike the real metal; the moments lower that metal by about 40 meV per Y atom), fcc Cu, hcp Zn and diamond Ge.", "Our list of phases has no other structure of this formula, so none was compared."], "values": {"formation_energy_eV_per_atom": -0.521, "energy_above_hull_meV_per_atom": 18, "cohesive_energy_eV_per_atom": 4.21, "band_gap_eV": 0.0, "states_at_fermi_level_per_eV_per_atom": 0.3, "unenhanced_sommerfeld_coefficient_mJ_per_K2_per_mol_of_atoms": 0.71, "density_g_per_cm3": 7.18, "volume_Å3_per_atom": 16.53, "magnetic_order": "none", "dimensions_of_bonding": 3, "is_polar": false, "nearest_neighbours_Å": {"Cu–Ge": 2.34, "Cu–Zn": 2.44, "Y–Ge": 3.06}, "neighbours": {"Y": "6 Ge (4 at 3.06 and 2 at 3.29 Å), 8 Cu (4 at 3.10 and 4 at 3.21 Å) and 2 Zn at 3.29 Å [1 more Ge at 3.87 Å]", "Cu1 and Cu2": "4 Ge at 2.44 Å, 4 Cu at 2.85 Å and 4 Y at 3.21 Å", "Cu3": "3 Ge (1 at 2.34 and 2 at 2.44 Å), 2 Zn at 2.44 Å and 4 Y at 3.10 Å", "Zn": "4 Cu at 2.44 Å, 4 Ge at 2.85 Å and 4 Y at 3.29 Å [distorted cuboctahedron]", "Ge1": "4 Cu at 2.44 Å, 4 Zn at 2.85 Å and 4 Y at 3.29 Å [distorted cuboctahedron]", "Ge2": "5 Cu (1 at 2.34 and 4 at 2.44 Å) and 4 Y at 3.06 Å"}, "shortest_distances_of_other_pairs_Å": {"Ge–Ge": 3.96}, "lowest_mixture_of_other_formulas": [{"formula": "Y3Cu4Ge4", "space_group": "Immm", "share_of_atoms": 0.55, "formation_energy_eV_per_atom": -0.689, "structure_is_from": "the Materials Project"}, {"formula": "YCu2Ge2", "space_group": "I4/mmm", "share_of_atoms": 0.25, "formation_energy_eV_per_atom": -0.552, "structure_is_from": "the Materials Project"}, {"formula": "Cu5Zn8", "space_group": "I-43m", "share_of_atoms": 0.137, "formation_energy_eV_per_atom": -0.126, "structure_is_from": "the Materials Project"}, {"formula": "Cu3Zn", "space_group": "Pm-3m", "share_of_atoms": 0.063, "formation_energy_eV_per_atom": -0.076, "structure_is_by_analogy": true}], "energy_above_that_mixture_meV_per_atom": 18}, "structure": {"cell": {"a": 4.028, "c": 10.188}, "sites": [["Y", "2g", 0, 0.5, 0.245], ["Cu", "1a", 0, 0, 0], ["Cu", "1b", 0.5, 0.5, 0], ["Cu", "2g", 0, 0.5, 0.6353], ["Zn", "1c", 0.5, 0.5, 0.5], ["Ge", "1d", 0, 0, 0.5], ["Ge", "2g", 0, 0.5, 0.8651]], "relaxed_in": "r²SCAN", "before_relaxation": {"source": "a calculated one from the Alexandria database", "space_group": "P-4m2", "cell": {"a": 4.065, "c": 10.29}, "sites": [["Y", "2g", 0, 0.5, 0.2436], ["Cu", "1a", 0, 0, 0], ["Cu", "1b", 0.5, 0.5, 0], ["Cu", "2g", 0, 0.5, 0.6356], ["Zn", "1c", 0.5, 0.5, 0.5], ["Ge", "1d", 0, 0, 0.5], ["Ge", "2g", 0, 0.5, 0.8645]]}}, "notes_on_the_results": {"notes": ["No lower state came from starting with parallel or opposed spins."]}, "run_times": {"relaxation_and_ground_state": ["The learned potential PET-MAD, first guess at the structure, which DFT may not use (10 atoms): 13 s on 4 vCPUs (AMD EPYC).", "r²SCAN single point, 10 runs: from 11 s (10 atoms, 216 k-points, light settings) to 54 s (20 atoms, 98 k-points, spin-polarised, light settings) on 4 vCPUs (AMD EPYC), summing to 4.4 min.", "r²SCAN single point, 2 runs (20 atoms, 108 k-points, spin-polarised, light settings): 21 to 28 s each on 16 vCPUs (AMD EPYC).", "r²SCAN relaxation, 2 runs (10 atoms): 12 s (256 k-points, 5 steps) and 12 s (576 k-points, 4 steps) on 16 vCPUs.", "r²SCAN single point with band energies (10 atoms, 256 k-points, bands at 148 k-points): 13 s on 16 vCPUs (AMD EPYC).", "Together these used 41 vCPU-minutes."]}}